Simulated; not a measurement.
{"formula": "C28H22N8O6", "space_group": "P-1", "property": "electric field gradients and quadrupole couplings", "method": {"name": "r²SCAN+rVV10", "program": "dft", "known_error": "In our tests on 74 crystals, 83 quadrupole couplings of various elements lay typically 10% from the measured ones, and within 25% four times in five, though small ones can be far off."}, "notes": ["The gradients are for atoms at rest. Vzz is the tensor's principal value of largest size. A coupling is the size of eQVzz/h, for the isotope's tabulated quadrupole moment Q (Stone, IAEA, INDC(NDS)-0833, 2021). A site's number counts its element's sites in the structure's order.", "Our tests had no ²H, and no ¹⁴N in a molecule. Where water or a CH₃, NH₃ or NH₄ group turns, a measured coupling is an average, and can be far smaller.", "The remaining notes are on the crystal's structure and ground state.", "In a crystal of molecules, the gap in r²SCAN+rVV10 was typically 35 to 45% narrower than by G₀W₀ in our tests."], "caution": "Some of these results are doubtful; see the notes after them.", "structure": {"cell": {"a": 6.309, "b": 9.444, "c": 10.493, "alpha": 96.9, "beta": 102.48, "gamma": 95.67}, "sites": [["C", "2i", 0.0513, 0.3947, 0.3738], ["C", "2i", 0.0796, 0.1792, 0.4717], ["C", "2i", 0.0983, 0.1239, 0.8109], ["C", "2i", 0.1209, 0.8542, 0.2224], ["C", "2i", 0.1474, 0.9966, 0.857], ["C", "2i", 0.1551, 0.5195, 0.333], ["C", "2i", 0.181, 0.3014, 0.4377], ["C", "2i", 0.1756, 0.6355, 0.6485], ["C", "2i", 0.1863, 0.7224, 0.2667], ["C", "2i", 0.2161, 0.0852, 0.1646], ["C", "2i", 0.2601, 0.7606, 0.6102], ["C", "2i", 0.2814, 0.9615, 0.2103], ["C", "2i", 0.313, 0.6478, 0.9662], ["C", "2i", 0.3779, 0.4999, 0.9769], ["H", "2i", 0.0629, 0.7493, 0.9193], ["H", "2i", 0.1752, 0.1027, 0.5196], ["H", "2i", 0.2293, 0.2035, 0.8038], ["H", "2i", 0.285, 0.5643, 0.6929], ["H", "2i", 0.3153, 0.9753, 0.8881], ["H", "2i", 0.3182, 0.4365, 0.8789], ["H", "2i", 0.3344, 0.17, 0.1505], ["H", "2i", 0.3572, 0.3265, 0.4626], ["H", "2i", 0.2865, 0.4485, 0.04], ["H", "2i", 0.4359, 0.7886, 0.6276], ["H", "2i", 0.4526, 0.9472, 0.2365], ["O", "2i", 0.0359, 0.6246, 0.2935], ["O", "2i", 0.0985, 0.6488, 0.9417], ["O", "2i", 0.4429, 0.7555, 0.9754], ["N", "2i", 0.0054, 0.1058, 0.1311], ["N", "2i", 0.1381, 0.8532, 0.5525], ["N", "2i", 0.3595, 0.5486, 0.3289], ["N", "2i", 0.38, 0.6806, 0.2861]], "relaxed_in": "r²SCAN+rVV10", "starting_structure": "a measured one from the Crystallography Open Database"}, "values": {"sites": {"C1": {"Vzz_1e21_V_per_m2": 2.55, "asymmetry": 0.84}, "C2": {"Vzz_1e21_V_per_m2": 3.34, "asymmetry": 0.64}, "C3": {"Vzz_1e21_V_per_m2": 2.98, "asymmetry": 0.2}, "C4": {"Vzz_1e21_V_per_m2": 2.73, "asymmetry": 0.76}, "C5": {"Vzz_1e21_V_per_m2": 3.28, "asymmetry": 0.68}, "C6": {"Vzz_1e21_V_per_m2": -3.32, "asymmetry": 0.53}, "C7": {"Vzz_1e21_V_per_m2": 3.07, "asymmetry": 0.2}, "C8": {"Vzz_1e21_V_per_m2": 2.99, "asymmetry": 0.18}, "C9": {"Vzz_1e21_V_per_m2": -3.28, "asymmetry": 0.58}, "C10": {"Vzz_1e21_V_per_m2": 3.18, "asymmetry": 0.74}, "C11": {"Vzz_1e21_V_per_m2": 2.98, "asymmetry": 0.51}, "C12": {"Vzz_1e21_V_per_m2": 2.87, "asymmetry": 0.2}, "C13": {"Vzz_1e21_V_per_m2": 3.95, "asymmetry": 0.78}, "C14": {"Vzz_1e21_V_per_m2": 0.72, "asymmetry": 0.75}, "H1": {"Vzz_1e21_V_per_m2": 1.64, "asymmetry": 0.21, "isotope": "2H", "quadrupole_coupling_size_MHz": 0.113, "highest_NQR_line_MHz": 0.091}, "H2": {"Vzz_1e21_V_per_m2": 2.68, "asymmetry": 0.07, "isotope": "2H", "quadrupole_coupling_size_MHz": 0.185, "highest_NQR_line_MHz": 0.142}, "H3": {"Vzz_1e21_V_per_m2": 2.83, "asymmetry": 0.07, "isotope": "2H", "quadrupole_coupling_size_MHz": 0.196, "highest_NQR_line_MHz": 0.15}, "H4": {"Vzz_1e21_V_per_m2": 2.81, "asymmetry": 0.06, "isotope": "2H", "quadrupole_coupling_size_MHz": 0.194, "highest_NQR_line_MHz": 0.149}, "H5": {"Vzz_1e21_V_per_m2": 2.77, "asymmetry": 0.05, "isotope": "2H", "quadrupole_coupling_size_MHz": 0.191, "highest_NQR_line_MHz": 0.146}, "H6": {"Vzz_1e21_V_per_m2": 2.75, "asymmetry": 0.03, "isotope": "2H", "quadrupole_coupling_size_MHz": 0.19, "highest_NQR_line_MHz": 0.144}, "H7": {"Vzz_1e21_V_per_m2": 2.68, "asymmetry": 0.08, "isotope": "2H", "quadrupole_coupling_size_MHz": 0.186, "highest_NQR_line_MHz": 0.143}, "H8": {"Vzz_1e21_V_per_m2": 2.88, "asymmetry": 0.05, "isotope": "2H", "quadrupole_coupling_size_MHz": 0.199, "highest_NQR_line_MHz": 0.152}, "H9": {"Vzz_1e21_V_per_m2": 2.73, "asymmetry": 0.03, "isotope": "2H", "quadrupole_coupling_size_MHz": 0.189, "highest_NQR_line_MHz": 0.143}, "H10": {"Vzz_1e21_V_per_m2": 2.83, "asymmetry": 0.06, "isotope": "2H", "quadrupole_coupling_size_MHz": 0.196, "highest_NQR_line_MHz": 0.15}, "H11": {"Vzz_1e21_V_per_m2": 2.88, "asymmetry": 0.06, "isotope": "2H", "quadrupole_coupling_size_MHz": 0.199, "highest_NQR_line_MHz": 0.152}, "O1": {"Vzz_1e21_V_per_m2": 12.9, "asymmetry": 0.09, "isotope": "17O", "quadrupole_coupling_size_MHz": 8.01, "highest_NQR_line_MHz": 2.4}, "O2": {"Vzz_1e21_V_per_m2": 12.0, "asymmetry": 0.18, "isotope": "17O", "quadrupole_coupling_size_MHz": 7.4, "highest_NQR_line_MHz": 2.21}, "O3": {"Vzz_1e21_V_per_m2": -14.9, "asymmetry": 0.06, "isotope": "17O", "quadrupole_coupling_size_MHz": 9.25, "highest_NQR_line_MHz": 2.77}, "N1": {"Vzz_1e21_V_per_m2": -8.12, "asymmetry": 0.25, "Vzz_axis": "at 59° to its shortest bond (to C)", "isotope": "14N", "quadrupole_coupling_size_MHz": 4.01, "highest_NQR_line_MHz": 3.26}, "N2": {"Vzz_1e21_V_per_m2": -10.1, "asymmetry": 0.37, "Vzz_axis": "at 58° to its shortest bond (to C)", "isotope": "14N", "quadrupole_coupling_size_MHz": 4.98, "highest_NQR_line_MHz": 4.19}, "N3": {"Vzz_1e21_V_per_m2": -9.39, "asymmetry": 0.41, "Vzz_axis": "at 40° to its shortest bond (to C)", "isotope": "14N", "quadrupole_coupling_size_MHz": 4.64, "highest_NQR_line_MHz": 3.96}, "N4": {"Vzz_1e21_V_per_m2": -9.48, "asymmetry": 0.38, "Vzz_axis": "at 39° to its shortest bond (to C)", "isotope": "14N", "quadrupole_coupling_size_MHz": 4.68, "highest_NQR_line_MHz": 3.96}}}, "ground_state": {"method": "r²SCAN+rVV10", "program": "dft", "energy_above_hull_meV_per_atom": 260, "magnetic_order": "none"}, "notes_on_the_results": {"notes": ["By Löwdin's projections, N2's p orbital along the axis of Vzz holds 1.62 electrons, and the two across it 1.13 each on average; N3's p orbital along the axis of Vzz holds 1.55 electrons, and the two across it 1.10 each on average; N4's p orbital along the axis of Vzz holds 1.56 electrons, and the two across it 1.10 each on average. These counts move charge from anions to cations, so they compare only between sites with like neighbours, and to about 0.03 electron. In our tests such counts followed large changes of a gradient, but not always those of about 10%.", "Where the asymmetry is near 1, Vzz's sign and axis say little.", "The remaining notes are on the crystal's structure and ground state.", "Its volume ends 8% smaller than in the measured structure from which it began. The calculation leaves out thermal and zero-point expansion."]}, "run_times": {"this_property": ["r²SCAN+rVV10 single point with electric field gradients (64 atoms, 72 k-points): 55 s on 16 vCPUs (Intel Xeon).", "r²SCAN+rVV10 single point (64 atoms, 72 k-points): 74 s on 16 vCPUs (Intel Xeon).", "Together these used 34 vCPU-minutes."]}}